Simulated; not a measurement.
{"formula": "CeScSb", "space_group": "I4/mmm", "property": "shifts of the vibrations at Γ with pressure", "method": {"name": "harmonic modes at Γ, from force constants by displacements in r²SCAN+rVV10, in cells with 2% less and more volume, with the shape and atoms relaxed, in the same magnetic order", "program": "The DFT code, with our own scripts for the modes and their slopes", "known_error": "In our only test on a metal, Sb, the slope was nearly twice the measured one, while in 14 insulators without moments, half of 62 measured slopes, all under 10 cm⁻¹ per GPa, were met within 0.4."}, "notes": ["A Grüneisen parameter is −d ln ν/d ln V, and a slope is that times the frequency over the bulk modulus, both at zero pressure and 0 K.", "In our tests, two codes' Grüneisen parameters differed by up to 0.15 for lines above 170 cm⁻¹, and mostly by up to 0.4 for those from 90 to 150, and none under 90 was compared. For a line near 90 cm⁻¹ that pressure softens fast, they were −5.9 and −4.4.", "In our tests on 20 non-magnetic metals in r²SCAN, 1.5 times the k-points along each axis changed the highest line's Grüneisen parameter by 3% or less in 18, and by 10 and 14% in the other two.", "The k-points can move a metal's low modes far: in our tests a denser mesh raised one by half in one metal, and made a large imaginary one real in another.", "The values leave out spin–orbit coupling.", "The remaining notes are on the crystal's structure and ground state.", "r²SCAN leaves the 4f electron of trivalent Ce at the Fermi level, which can make an insulator a metal. A partly filled 4f shell has several states in r²SCAN, and a calculation can end in one that is up to 0.1 eV per atom above the lowest.", "r²SCAN+rVV10 can give a metal moments that are too large, or that the real one lacks, and can choose the wrong order."], "caution": "Some of these results are doubtful; see the notes after them.", "structure": {"cell": {"a": 4.446, "c": 16.945}, "sites": [["Ce", "4e", 0, 0, 0.1787], ["Sc", "4c", 0, 0.5, 0], ["Sb", "4e", 0, 0, 0.3768]], "relaxed_in": "r²SCAN+rVV10", "starting_structure": "a calculated one from the Materials Project"}, "values": {"highest_mode_slope_cm-1_per_GPa": 6.2, "highest_mode_gruneisen_parameter": 1.69, "least_gruneisen_parameter_of_modes_from_50_cm-1": 1.0, "modes": [{"frequency_cm-1": 65, "symmetry": "Eg", "allowed_in": "Raman", "gruneisen_parameter": 1.0, "slope_cm-1_per_GPa": 1.0, "kinetic_energy_and_motion": "Ce 63%, Sb 37%"}, {"frequency_cm-1": 99, "symmetry": "A1g", "allowed_in": "Raman", "gruneisen_parameter": 1.5, "slope_cm-1_per_GPa": 2.3, "kinetic_energy_and_motion": "Ce 90%"}, {"frequency_cm-1": 117, "symmetry": "Eu", "allowed_in": "infrared", "gruneisen_parameter": 1.5, "slope_cm-1_per_GPa": 2.7, "kinetic_energy_and_motion": "Sc 47%, Ce 44%"}, {"frequency_cm-1": 120, "symmetry": "A2u", "allowed_in": "infrared", "gruneisen_parameter": 1.9, "slope_cm-1_per_GPa": 3.5, "kinetic_energy_and_motion": "Ce 54%, Sb 40%"}, {"frequency_cm-1": 128, "symmetry": "A1g", "allowed_in": "Raman", "gruneisen_parameter": 2.0, "slope_cm-1_per_GPa": 3.9, "kinetic_energy_and_motion": "Sb 90%"}, {"frequency_cm-1": 135, "symmetry": "Eg", "allowed_in": "Raman", "gruneisen_parameter": 1.7, "slope_cm-1_per_GPa": 3.5, "kinetic_energy_and_motion": "Sb 63%, Ce 37%"}, {"frequency_cm-1": 145, "symmetry": "Eu", "allowed_in": "infrared", "gruneisen_parameter": 1.3, "slope_cm-1_per_GPa": 3.0, "kinetic_energy_and_motion": "Sb 47%, Sc 42%"}, {"frequency_cm-1": 171, "symmetry": "B2u", "allowed_in": "neither Raman nor infrared", "gruneisen_parameter": 1.35, "slope_cm-1_per_GPa": 3.6, "kinetic_energy_and_motion": "Sc 100%; stretches Sc–Sb"}, {"frequency_cm-1": 199, "symmetry": "A2u", "allowed_in": "infrared", "gruneisen_parameter": 1.65, "slope_cm-1_per_GPa": 5.1, "kinetic_energy_and_motion": "Sc 79%, Sb 20%; stretches Sc–Sb"}, {"frequency_cm-1": 234, "symmetry": "Eu", "allowed_in": "infrared", "gruneisen_parameter": 1.69, "slope_cm-1_per_GPa": 6.2, "kinetic_energy_and_motion": "Sc 96%; stretches Sc–Sb"}], "bulk_modulus_GPa": 64, "percent_change_of_axes_for_1_percent_of_volume": {"a": 0.36, "c": 0.29}}, "ground_state": {"method": "r²SCAN+rVV10", "program": "dft", "energy_above_hull_meV_per_atom": 0, "magnetic_order": "ferromagnetic"}, "notes_on_the_results": {"notes": ["If it's really a metal, free electrons largely hide the infrared lines.", "Its harmonic spectrum, by frozen waves, isn't settled, since shifts of the atoms by about 0.003 Å changed the energy or the moments by more than harmonic forces allow. So its stability isn't known, and the same may have spoilt the numbers here.", "The remaining notes are on the crystal's structure and ground state.", "An estimate puts this formula's other structure higher. It rests on a stored DFT result in the DFT code's r²SCAN, shifted by a fit to the scale of the DFT code's r²SCAN+rVV10. Only the shift depends on a structure that a learned potential relaxed.", "A further run with spin–orbit coupling ended with markedly other moments than the ground state's, which may or may not be the coupling's doing."]}, "run_times": {"this_property": ["r²SCAN+rVV10 relaxation in a fixed cell, 5 runs (6 atoms, 512 k-points, spin-polarised): from 63 s to 84 s (both of those: 3 steps) on 16 vCPUs (AMD EPYC), summing to 6.3 min.", "r²SCAN+rVV10 finite-difference Γ-point phonons with their ground state, 3 runs (6 atoms, 512 k-points, spin-polarised): 6.5 to 20 min each on 16 vCPUs, summing to 44 min.", "Together these used 14 vCPU-hours."]}}